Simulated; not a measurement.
{"formula": "Y3AgIn5", "space_group": "P-62m", "property": "relaxed structure and formation energy", "method": {"name": "r²SCAN", "program": "dft", "known_error": "On alloys and other crystals with few anions or none in our tests, it missed measured formation enthalpies by 0.05 eV per atom and volumes by 1.5% on average. Its competing phases and elements may have used any of our builds. Put on one zero, their energies agreed within 0.13 meV per atom in nine of ten, but about one magnetic run in fifty ended in another state."}, "notes": ["A learned potential took the relaxation's first steps, and DFT finished it. No distortion of lower symmetry was looked for, except any that an order of spins or orbitals brings, so the crystal may be unstable against one.", "The hull is built from a list of measured and predicted phases of these elements, in the same method. Most of those were relaxed by a learned potential and then loosely by DFT, which in a few left the potential's cell as it was.", "In our tests the cohesive energies of 22 transition metals missed by 0.4 eV per atom on average, and a compound carries its elements' errors in proportion.", "The states at the Fermi level are averaged over about 0.1 eV.", "A label such as In1 counts that element's sites, in the structure's order.", "The formation energy is relative to hcp Y (ferromagnetic in r²SCAN, unlike the real metal; the moments lower that metal by about 40 meV per Y atom), fcc Ag and tetragonal In.", "Our list of phases has no other structure of this formula, so none was compared."], "structure": {"cell": {"a": 7.538, "c": 4.513}, "sites": [["Y", "3f", 0.4089, 0, 0], ["Ag", "1a", 0, 0, 0], ["In", "2d", "1/3", "2/3", 0.5], ["In", "3g", 0.7561, 0, 0.5]], "relaxed_in": "r²SCAN", "before_relaxation": {"source": "a guess, made by putting other elements into another crystal's structure, and relaxing or resizing it with learned potentials", "space_group": "P-62m", "cell": {"a": 7.5, "c": 4.531}, "sites": [["Y", "3f", 0.4105, 0, 0], ["Ag", "1a", 0, 0, 0], ["In", "2d", "1/3", "2/3", 0.5], ["In", "3g", 0.7557, 0, 0.5]]}}, "values": {"formation_energy_eV_per_atom": -0.567, "energy_above_hull_meV_per_atom": 10, "cohesive_energy_eV_per_atom": 3.59, "band_gap_eV": 0.0, "states_at_fermi_level_per_eV_per_atom": 0.45, "unenhanced_sommerfeld_coefficient_mJ_per_K2_per_mol_of_atoms": 1.06, "density_g_per_cm3": 7.09, "volume_Å3_per_atom": 24.68, "magnetic_order": "none", "dimensions_of_bonding": 3, "is_polar": false, "nearest_neighbours_Å": {"Ag–In": 2.91, "In–In": 2.91, "Y–Ag": 3.08}, "neighbours": {"Y": "1 Ag at 3.08 Å and 10 In (4 at 3.21, 2 at 3.46 and 4 at 3.51 Å)", "Ag": "6 In at 2.91 Å and 3 Y at 3.08 Å", "In1": "3 In at 2.91 Å and 6 Y at 3.21 Å", "In2": "4 In (2 at 2.91 and 2 at 3.18 Å), 2 Ag at 2.91 Å and 6 Y (2 at 3.46 and 4 at 3.51 Å)"}, "shortest_distances_of_other_pairs_Å": {"Y–Y": 3.95}, "lowest_mixture_of_other_formulas": [{"formula": "Y2AgIn3", "space_group": "P3m1", "share_of_atoms": 0.667, "formation_energy_eV_per_atom": -0.57, "structure_is_by_analogy": true}, {"formula": "Y3In5", "space_group": "Pnma", "share_of_atoms": 0.222, "formation_energy_eV_per_atom": -0.621, "structure_is_from": "the Materials Project"}, {"formula": "YIn3", "space_group": "Pm-3m", "share_of_atoms": 0.111, "formation_energy_eV_per_atom": -0.528, "structure_is_from": "the Materials Project"}], "energy_above_that_mixture_meV_per_atom": 10}, "notes_on_the_results": {"notes": ["The relaxed crystal is itself among the listed phases, one built by analogy with a form of Y₃IrIn₅.", "No lower state came from starting with parallel spins."]}, "run_times": {"relaxation_and_ground_state": ["The learned potential PET-MAD, first guess at the structure, which DFT may not use (9 atoms): 11 s on 4 vCPUs (AMD EPYC).", "r²SCAN single point, 5 runs (9 atoms): from 11 s (200 k-points, light settings) to 21 s (200 k-points, spin-polarised, light settings) on 4 vCPUs (AMD EPYC), summing to 89 s.", "r²SCAN relaxation (9 atoms, 200 k-points, 5 steps): 20 s on 4 vCPUs (AMD EPYC).", "r²SCAN single point with band energies (9 atoms, 243 k-points, bands at 116 k-points): 15 s on 16 vCPUs (AMD EPYC).", "Together these used 12 vCPU-minutes."]}}